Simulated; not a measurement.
{"formula": "GdMg2", "space_group": "Fd-3m", "property": "optical response and colour of a metal", "method": {"name": "r²SCAN", "program": "dft", "known_error": "In our tests on 21 metals, its reflectance near 633 nm missed the measured one by 4 percentage points in the median, but by 19 to 28 in copper, TiN and AuAl₂, and in an earlier test by 38 in VN."}, "notes": ["The spectrum is that of independent particles, without local fields or spin–orbit coupling. The free electrons' damping isn't calculated, but taken as 0.1 eV. The transitions between bands are smeared by 0.1 eV, and their lifetimes, which would smooth peaks and dips, are left out.", "A reflectance is a flat surface's at normal incidence, and the colour is that of its mirror reflection in daylight. They and ε are means over polarisations. The film is free-standing and has that mean ε, and the sunlight is AM1.5G. The sphere is far smaller than the wavelength, and a value for a range is a mean over photon energy. The dip is the lowest clear local minimum from 390 to 750 nm, and its place is only rough.", "The lowest plasmon is taken as the first energy at which ε₁ rises through zero with an ε₂ under 2, or under 5 if that zero is sharp. The strongest peak of energy loss can lie far higher. Over 8 eV ε₁ often grazes zero, so the plasmon can be many eV wide, and another zero could have counted. Its energy hasn't been tested against measurement.", "The remaining notes are on the crystal's structure and ground state.", "r²SCAN can choose the wrong magnetic order in a metal."], "caution": "Some of these results are doubtful; see the notes after them.", "values": {"unscreened_plasma_energy_of_free_electrons_eV": 2.51, "polarisation_of_plasmon_and_onset": "in the direction in which the crystal conducts best", "lowest_plasmon_eV": 11.45, "interband_onset_eV": null, "reflectance_percent": {"450 nm": 48, "550 nm": 55, "633 nm": 61, "650 nm": 63}, "permittivity_at_633_nm": {"ε1": -7.7, "ε2": 13}, "dip_in_reflectance": {"wavelength_nm": 470, "reflectance_percent": 48}, "interband_ε2": {"0.5 eV": 86, "0.75 eV": 52, "1 eV": 39, "1.25 eV": 28, "1.5 eV": 22, "2 eV": 13, "3 eV": 10, "5 eV": 6.8}, "plasmonic_quality_−ε1/ε2_at_633_nm": 0.58, "colour_CIELAB": {"L*": 79, "a*": 3, "b*": 7, "C*": 7}, "sunlight_absorbed_by_an_opaque_piece_percent": 38, "daylight_through_a_10_nm_film_percent": 35, "width_of_hyperbolic_range_eV": null, "absorption_of_a_small_sphere_in_water_um2_per_um3": {"400 to 700 nm": 23, "700 to 1350 nm": 5.5}, "mean_interband_ε2_from_800_to_2500_nm": 42}, "structure": {"origin_choice": 2, "cell": {"a": 8.599}, "sites": [["Gd", "8a", 0.125, 0.125, 0.125], ["Mg", "16d", 0.5, 0.5, 0.5]], "relaxed_in": "r²SCAN", "starting_structure": "a measured one from the Crystallography Open Database"}, "ground_state": {"method": "r²SCAN", "program": "dft", "energy_above_hull_meV_per_atom": 0, "magnetic_order": "antiferromagnetic"}, "notes_on_the_results": {"notes": ["The free electrons' plasma energy is 2.51 eV (2.7 at 45° from a, 2.7 at 35° from c and 2.1 at 55° from c). The plasmon is given for light polarised in the direction in which the crystal conducts best. With the transitions between bands, the lowest plasmon lies at 11.45 eV, where that polarisation's ε₁ rises through zero and ε₂, with the free electrons' part, is 0.22.", "Up to 8 eV, the mean ε₂ of the transitions between bands has a local peak of 7.4 at 4.9 eV. For light polarised in the direction in which the crystal conducts best, the ε₂ of the transitions between bands is already over 1 at 0.3 eV, the lowest energy that is looked at, so no onset is given. A clear window, in which it stays under 1 just above the plasmon, is looked for only where the plasmon lies under 5 eV.", "At 633 nm, depending on the polarisation, the reflectance runs from 60 to 64%, a contrast of 3 points by the unrounded values.", "Between 0.5 and 5 eV, a small sphere of it in water absorbs with its most prominent peak at 4.09 eV, where its cross-section for each volume is 93 μm² per μm³ and ε is −2.3 + 4.4i for the polarisation that absorbs most. The sphere's plasmon needs ε₁ near −3.5 and a small ε₂.", "From 0.3 eV, the lowest energy that is looked at, to 0.41 eV, ε₁ is negative for one polarisation and positive for another, and that is the widest of several such stretches. But to count as hyperbolic it has to be larger in size than ε₂ in both, and no such range is 0.05 eV wide. Within that stretch it comes nearest at 0.31 eV, where ε is −13 + 133i at 35° from a and 12 + 124i at 55° from c.", "These are the figures of the magnetic order that is given, and can change much with that order. The plasma energy and colour can be far off if the moments are false. Its magnetic order, with its orbitals, has less symmetry than the structure, and so adds to any difference between polarisations. Domains, or warmth, would average that part out. r²SCAN misplaces the f levels of Gd, so the transitions from or to them are unreliable.", "The order of its spins splits polarisations that the structure makes alike, so its contrast between polarisations and any hyperbolic range may owe something to that order, and aren't given as values.", "The remaining notes are on the crystal's structure and ground state.", "In its magnetic order, a distortion shifts atoms by up to 0.01 Å, which is averaged out in the structure that is given."]}, "run_times": {"this_property": ["r²SCAN single point with independent-particle optics (12 atoms, 256 k-points, 136 empty bands, spin-polarised): 30 min on 16 vCPUs (AMD EPYC)."]}}